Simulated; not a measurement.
{"formula": "Sn4AsTe7", "space_group": "P-3m1", "property": "relaxed structure and formation energy", "method": {"name": "r²SCAN+rVV10", "program": "dft", "known_error": "On layered crystals in our tests, it missed measured formation enthalpies by 0.08 eV per atom and volumes by 1.9% on average. Its competing phases and elements may have used any of our builds. Put on one zero, their energies agreed within 0.13 meV per atom in nine of ten, but about one magnetic run in fifty ended in another state."}, "notes": ["A learned potential took the relaxation's first steps, and DFT finished it. No distortion of lower symmetry was looked for, except any that an order of spins or orbitals brings, so the crystal may be unstable against one.", "The values with spin–orbit coupling rest on a further run, with no atom moved. All the others leave it out.", "The hull is built from a list of measured and predicted phases of these elements, in the same method. Most of those were relaxed by a learned potential and then loosely by DFT, which in a few left the potential's cell as it was.", "The states at the Fermi level are averaged over about 0.1 eV.", "A label such as Sn1 counts that element's sites, in the structure's order.", "The formation energy is relative to grey Sn, grey As and trigonal Te.", "Our list of phases has no other structure of this formula, so none was compared."], "values": {"formation_energy_eV_per_atom": -0.189, "energy_above_hull_meV_per_atom": 8, "cohesive_energy_eV_per_atom": 3.06, "band_gap_eV": 0.0, "states_at_fermi_level_per_eV_per_atom": 0.39, "unenhanced_sommerfeld_coefficient_mJ_per_K2_per_mol_of_atoms": 0.91, "density_g_per_cm3": 6.44, "volume_Å3_per_atom": 31.03, "magnetic_order": "none", "formation_energy_with_spin_orbit_eV_per_atom": -0.184, "band_gap_with_spin_orbit_eV": 0.0, "states_at_fermi_level_with_spin_orbit_per_eV_per_atom": 0.38, "dimensions_of_bonding": 2, "is_polar": false, "nearest_neighbours_Å": {"As–Te": 2.93, "Sn–Te": 2.94}, "neighbours": {"Sn1": "6 Te (3 at 2.94 and 3 at 3.25 Å)", "Sn2": "6 Te (3 at 2.95 and 3 at 3.13 Å) [SnTe₆ octahedron, angles 85 to 92°]", "As": "6 Te at 2.93 Å", "Te1": "6 Sn at 3.13 Å", "Te2 and Te3": "3 Sn at 2.94 to 2.95 Å", "Te4": "3 As at 2.93 Å and 3 Sn at 3.25 Å"}, "lowest_mixture_of_other_formulas": [{"formula": "Sn3Te4", "space_group": "R-3m", "share_of_atoms": 0.778, "formation_energy_eV_per_atom": -0.252, "structure_is_from": "Alexandria"}, {"formula": "As2Te3", "space_group": "C2/m", "share_of_atoms": 0.208, "formation_energy_eV_per_atom": -0.007, "structure_is_from": "the Materials Project"}, {"formula": "Te", "share_of_atoms": 0.014}], "energy_above_that_mixture_meV_per_atom": 8}, "structure": {"cell": {"a": 4.219, "c": 24.16}, "sites": [["Sn", "2d", "1/3", "2/3", 0.1571], ["Sn", "2d", "1/3", "2/3", 0.4187], ["As", "1a", 0, 0, 0], ["Te", "1b", 0, 0, 0.5], ["Te", "2c", 0, 0, 0.2253], ["Te", "2d", "1/3", "2/3", 0.6502], ["Te", "2d", "1/3", "2/3", 0.9322]], "relaxed_in": "r²SCAN+rVV10", "before_relaxation": {"source": "a guess, made by putting other elements into another crystal's structure, and relaxing or resizing it with learned potentials", "space_group": "P-3m1", "cell": {"a": 4.281, "c": 24.243}, "sites": [["Sn", "2d", "1/3", "2/3", 0.1538], ["Sn", "2d", "1/3", "2/3", 0.4183], ["As", "1a", 0, 0, 0], ["Te", "1b", 0, 0, 0.5], ["Te", "2c", 0, 0, 0.2207], ["Te", "2d", "1/3", "2/3", 0.6487], ["Te", "2d", "1/3", "2/3", 0.9339]]}}, "notes_on_the_results": {"notes": ["Through its 3 As, Te4 shares edges with 3 Te, and corners with 9 Te (Te–As–Te 92 to 180°). That count leaves out Sn.", "The strongest bonds, judged by their lengths, form layers, and the shortest contact between those is Te–Te at 3.87 Å.", "No lower state came from starting with parallel or opposed spins."]}, "run_times": {"relaxation_and_ground_state": ["The learned potential PET-MAD, first guess at the structure, which DFT may not use (12 atoms): 12 s on 4 vCPUs (Intel Xeon).", "r²SCAN+rVV10 single point, 2 runs (12 atoms): 15 s (27 k-points, spin-polarised) and 18 s (144 k-points, light settings) on 4 vCPUs (AMD EPYC).", "r²SCAN+rVV10 single point, 8 runs (light settings): from 7 s (12 atoms, 144 k-points, spin-polarised) to 31 s (24 atoms, 100 k-points, spin-polarised) on 16 vCPUs (AMD EPYC), summing to 2.0 min.", "r²SCAN+rVV10 relaxation, 2 runs (12 atoms): 16 s (144 k-points, 7 steps) and 19 s (288 k-points, 6 steps) on 16 vCPUs (AMD EPYC).", "r²SCAN+rVV10 single point with band energies (12 atoms, 200 k-points, bands at 100 k-points): 19 s on 16 vCPUs (AMD EPYC).", "r²SCAN+rVV10 single point with density of states (12 atoms, 98 k-points, 784-point k-mesh for the density of states): 8 s on 16 vCPUs (AMD EPYC).", "r²SCAN+rVV10+SOC single point with density of states (12 atoms, 98 k-points, 784-point k-mesh for the density of states): 41 s on 16 vCPUs (AMD EPYC).", "Together these used 62 vCPU-minutes."]}}